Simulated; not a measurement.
{"formula": "UCo2", "space_group": "Fd-3m", "property": "surface energy and work function", "of": {"face": "(1 1 0)", "terminations": ["UCo, with Co at 1.22 Å beneath it as cut", "Co, with UCo at 1.22 Å beneath it as cut"]}, "method": {"name": "r²SCAN on a slab", "program": "dft"}, "notes": ["The cut breaks 41.8 U–Co (2.85 Å), 17.9 Co–Co (2.43 Å) and 6.0 U–U (2.98 Å) bonds per nm², for the two new faces together.", "The slab's two sides differ, so its energy and stress are their means, and any pair of numbers is in the order of the terminations.", "The slab is bare and stoichiometric. A learned potential (PET-OMat) chose its cut and starting positions, from which r²SCAN relaxed it, with its middle held.", "The values leave out spin–orbit coupling.", "The remaining notes are on the crystal's structure and ground state.", "r²SCAN puts the magnetic metals Cr, Fe and Co too low in energy beside many of their compounds, so one that has been made can seem unstable, most of all where that element is among its competing phases.", "A partly filled 5f shell has several states in r²SCAN, and a calculation can end in one that is up to 0.1 eV per atom above the lowest, with another gap and another ranking of the magnetic orders. In our tests, r²SCAN's volumes for metals with moments on uranium ran from 4% too small to 7% too large.", "DFT can miss strong correlation in the 5f bands of uranium, so the real states at the Fermi level may be quite different.", "r²SCAN can give a metal moments that are too large, or that the real one lacks, and can choose the wrong order."], "caution": "Some of these results are doubtful; see the notes after them.", "values": {"mean_surface_energy_J_per_m2": null, "work_function_eV": null}, "structure": {"origin_choice": 2, "cell": {"a": 6.883}, "sites": [["U", "8a", 0.125, 0.125, 0.125], ["Co", "16d", 0.5, 0.5, 0.5]], "relaxed_in": "r²SCAN", "starting_structure": "a measured one from the Crystallography Open Database", "slab": {"atoms": 30, "thickness_A": 12.2, "surface_cell": {"a": 4.87, "b": 6.88, "gamma": 90.0}}}, "ground_state": {"method": "r²SCAN", "program": "dft", "energy_above_hull_meV_per_atom": 10, "magnetic_order": "ferrimagnetic"}, "notes_on_the_results": {"notes": ["Those differ slightly, which adds to the error of any difference between the runs, and can by itself fail a check.", "The slab, or the cell that it's set against, may not have kept the crystal's state of spins and orbitals. So its figures are unreliable, and none is given as a value.", "The remaining notes are on the crystal's structure and ground state.", "Learned potentials relaxed some other structures of this formula and put them higher, and DFT didn't calculate them, so one may still be lower.", "The ground state's moments on uranium are the spins alone, without the orbital moments that spin–orbit coupling brings. The real moments on uranium, and their order, may be quite different, and in many such metals they vanish."], "on_the_method": {"known_error": "None applies, since it gives no value."}}, "run_times": {"this_property": ["The learned potential PET-OMat, first guess at the structure, which DFT may not use (6 atoms): 11 s on 4 vCPUs (Intel Xeon).", "The learned potential PET-OMat, screening and relaxations of candidate slabs, 3 runs (at most 96 atoms): from 62 s (1 face) to 4.3 min (7 faces) on 16 vCPUs (AMD EPYC), summing to 6.8 min.", "r²SCAN relaxation in a fixed cell (18 atoms, 64 k-points, spin-polarised, cell with vacuum, 6 steps): 10 min on 4 vCPUs (AMD EPYC 9R45).", "r²SCAN relaxation in a fixed cell, 3 runs (spin-polarised, cell with vacuum): from 45 min (36 atoms, 36 k-points, 9 steps) to 7.9 h (60 atoms, 24 k-points, 15 steps) on 16 vCPUs, summing to 11 h.", "r²SCAN single point, 2 runs (spin-polarised): 7.2 min (6 atoms, 2,448 k-points) and 10 min (18 atoms, 144 k-points, cell with vacuum) on 4 vCPUs (AMD EPYC 9R45).", "r²SCAN single point, 2 runs (spin-polarised): 58 s (36 atoms, 64 k-points, cell with vacuum) and 59 s (12 atoms, 1,216 k-points) on one H100 GPU.", "r²SCAN single point (60 atoms, 48 k-points, spin-polarised, cell with vacuum): 91 min on 32 vCPUs (AMD EPYC).", "r²SCAN single point (12 atoms, 1,296 k-points, spin-polarised): 7.7 min on 16 vCPUs (AMD EPYC).", "r²SCAN single point, 3 runs (spin-polarised): from 4.0 min (30 atoms, 96 k-points, cell with vacuum) to 9.5 min (36 atoms, 84 k-points, cell with vacuum) on 16 vCPUs, summing to 18 min.", "r²SCAN single point (6 atoms, 2,592 k-points, spin-polarised): 2.6 min on 4 vCPUs (AMD EPYC).", "r²SCAN relaxation in a fixed cell (30 atoms, 48 k-points, spin-polarised, cell with vacuum, 8 steps): 4.7 min on 16 vCPUs (AMD EPYC).", "Together these used 236 vCPU-hours and 2.0 min of an H100.", "These runs were for 5 cuts of its faces together."]}}